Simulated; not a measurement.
{"formula": "Rb3LaCl6", "space_group": "R-3", "property": "orbital make-up of the electronic states", "method": {"name": "r²SCAN+rVV10, with Löwdin's projections of the states", "program": "our DFT code", "known_error": "In our tests on 61 crystals, our DFT code and VASP agreed within 0.05 eV on a centre and 1 point on a share nine times in ten, but another choice of orbitals often changes a share by 10 to 60% of itself, and typically moves a centre by 0.1 eV, or by 0.3 for an early metal's d and 0.7 for a metal's p."}, "notes": ["Our DFT code projects the states on free atoms' orbitals, made orthogonal by Löwdin's method, and our own script averages over energy, so counts and shares are approximate.", "A shell's centre is the mean energy of the middle 80% of its filled states, over all its element's atoms, and its marks are the means around their 10% and 90% points. Its count includes its share of the bonds, so a formally empty shell has one too.", "Energies are from the valence-band top, and states are counted down to −12 eV, or −17 for Rb 4p, La 5d and Cl 3p. A shell may have gaps between its marks, so its centre is a mean and needn't be a level. Weight in a distant band can pull a mark far out, and the centre too.", "The shares of the highest filled and the lowest empty state are means over any states that are degenerate with them. Those within 0.3 eV can differ, since a flatter band nearby can outweigh that state.", "The rest of the states lies in shells that aren't named, such as most elements' outer s, or in no orbital, as between the atoms. Most metals' empty p shells aren't projected on, so their neighbours' counts and shares take in part of that weight.", "The d shell of La is wide enough to take in part of the neighbours' states, so its weight in the filled states can be too high.", "The f shell of La is empty in the free atom, so its count is mixed in from other states, and its weight in the filled states depends much on the projection.", "r²SCAN puts the empty f levels of La too low, so their share of the lowest empty states can be too high.", "These states are calculated without spin–orbit coupling, which would split Rb 4p.", "The remaining notes are on the crystal's structure and ground state.", "The gap of a halide in r²SCAN+rVV10 is typically 25 to 35% too narrow, by our tests."], "caution": "The crystal's structure or ground state is in some doubt; see the notes after the results.", "values": {"filled_shells": {"Rb 4p": {"electrons_per_atom": 6.0, "centre_eV": -8.14, "lower_mark_eV": -8.3, "upper_mark_eV": -7.9}, "La 5d": {"electrons_per_atom": 1.6, "centre_eV": null, "lower_mark_eV": null, "upper_mark_eV": -0.8}, "La 4f": {"electrons_per_atom": 0.2, "centre_eV": -0.32, "lower_mark_eV": -0.6, "upper_mark_eV": -0.1}, "Cl 3p": {"electrons_per_atom": 5.6, "centre_eV": -0.56, "lower_mark_eV": -1.3, "upper_mark_eV": -0.1}}, "shares_within_0.3_eV_of_the_valence_band_top_percent": {"Cl 3p": 97, "La 4f": 1, "the rest": 1}, "shares_within_0.3_eV_of_the_conduction_band_bottom_percent": {"La 4f": 97, "Cl 3p": 1, "the rest": 2}, "shares_of_the_highest_filled_state_percent": {"Cl 3p": 99, "the rest": 1}, "shares_of_the_lowest_empty_state_percent": {"La 4f": 99, "the rest": 1}}, "structure": {"cell": {"a": 8.196, "c": 19}, "sites": [["Rb", "3a", 0, 0, 0], ["Rb", "6c", 0, 0, 0.2746], ["La", "3b", 0, 0, 0.5], ["Cl", "18f", 0.0362, 0.2896, 0.587]], "relaxed_in": "r²SCAN+rVV10", "starting_structure": "a calculated one from the Open Quantum Materials Database"}, "ground_state": {"method": "r²SCAN+rVV10", "program": "our DFT code", "energy_above_hull_meV_per_atom": 68, "magnetic_order": "none"}, "notes_on_the_results": {"notes": ["Part of La 5d lies far down, among the s bands, which pull its lower mark down to −12.8 eV, and can pull its centre too, which comes out at −2.68 eV, so neither is given as a value.", "The highest energy at which Rb 4p holds most of the states is −7.88 eV, and the next band begins 6.40 eV above that.", "The remaining notes are on the crystal's structure and ground state.", "Another structure of this formula, one built by analogy with a form of Rb₃SmCl₆, in space group C2/c, lies 33 meV per atom below the crystal."]}, "run_times": {"this_property": ["Our DFT code, r²SCAN+rVV10 single point with density of states (10 atoms, 4×4×4 k-mesh, 9×9×9 k-mesh for the density of states): 36 s on 16 vCPUs (Intel Xeon)."]}}